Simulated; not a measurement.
{"formula": "CaMn4Ga8", "space_group": "I4/mmm", "property": "electric field gradients and quadrupole couplings", "method": {"name": "r²SCAN", "program": "dft", "known_error": "In our tests on 74 crystals, none a known magnet or with a U, 83 quadrupole couplings lay typically 10% from the measured ones, but small ones can be far off, and in four salts with nearly degenerate d orbitals Fe's Mössbauer splittings were mostly 1.6 to 3 times too large."}, "notes": ["The gradients are for atoms at rest. Vzz is the tensor's principal value of largest size. A coupling is the size of eQVzz/h, for the isotope's tabulated quadrupole moment Q (Stone, IAEA, INDC(NDS)-0833, 2021). A site's number counts its element's sites in the structure's order.", "The remaining notes are on the crystal's structure and ground state.", "r²SCAN can give a metal moments that are too large, or that the real one lacks, and can choose the wrong order."], "caution": "Some of these results are doubtful; see the notes after them.", "values": {"sites": {"Ca": {"Vzz_1e21_V_per_m2": 2.16, "asymmetry": 0.05, "isotope": "43Ca", "quadrupole_coupling_size_MHz": 2.14, "highest_NQR_line_MHz": 0.457}, "Mn": {"Vzz_1e21_V_per_m2": -4.85, "asymmetry": 0.38, "isotope": "55Mn", "quadrupole_coupling_size_MHz": 38.7, "highest_NQR_line_MHz": 11.3}, "Ga1": {"Vzz_1e21_V_per_m2": -6.7, "asymmetry": 0.51, "Vzz_axis": "at right angles to c", "isotope": "69Ga", "quadrupole_coupling_size_MHz": 27.7, "highest_NQR_line_MHz": 14.4}, "Ga2": {"Vzz_1e21_V_per_m2": 9.04, "asymmetry": 0.44, "Vzz_axis": "at right angles to c", "isotope": "69Ga", "quadrupole_coupling_size_MHz": 37.4, "highest_NQR_line_MHz": 19.3}}}, "structure": {"cell": {"a": 8.889, "c": 5.336}, "sites": [["Ca", "2a", 0, 0, 0], ["Mn", "8f", 0.25, 0.25, 0.25], ["Ga", "8i", 0.3382, 0, 0], ["Ga", "8j", 0.2641, 0.5, 0]], "relaxed_in": "r²SCAN", "starting_structure": "a calculated one from the Alexandria database"}, "ground_state": {"method": "r²SCAN", "program": "dft", "energy_above_hull_meV_per_atom": 52, "magnetic_order": "antiferromagnetic"}, "notes_on_the_results": {"notes": ["By Löwdin's projections, Ga1's p orbital along the axis of Vzz holds 0.87 electrons, and the two across it 0.70 each on average; Ga2's p orbital along the axis of Vzz holds 0.66 electrons, and the two across it 0.86 each on average. These counts move charge from anions to cations, so they compare only between sites with like neighbours, and to about 0.03 electron. In our tests such counts followed large changes of a gradient, but not always those of about 10%.", "At Ca and Mn, a coarser mesh of k-points may change the gradient by up to a quarter, or by 0.04 × 10²¹ V/m² where it is small.", "The gradients are those of the magnetic state, whose order, uneven filling of the orbitals or slight distortion can give a site a gradient or an asymmetry that the structure's symmetry forbids. Where it makes a site's atoms differ, the largest is given. Vzz runs from −6.70 to −5.69 at Ga1, from −8.65 to +9.04 at Ga2 and from −4.85 to −3.83 at Mn. An NQR line leaves out the hyperfine field of that order, which would split it.", "The remaining notes are on the crystal's structure and ground state.", "A non-collinear magnetic order, of which none was calculated, is likely to be lower.", "In its magnetic order, a distortion strains the crystal by up to 0.2% and shifts atoms by up to 0.05 Å, which is averaged out in the structure that is given."]}, "run_times": {"this_property": ["r²SCAN single point with electric field gradients, 2 runs (26 atoms, spin-polarised): 2.9 min (128 k-points) and 4.1 min (240 k-points) on 16 vCPUs (AMD EPYC).", "r²SCAN single point (26 atoms, 243 k-points, spin-polarised): 5.1 min on 16 vCPUs (AMD EPYC).", "Together these used 3.2 vCPU-hours."]}}